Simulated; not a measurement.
{"material": "amorphous Zr₀.₈Hf₀.₂O₂ on 4H-SiC", "family": "amorphous insulators on GaN and silicon carbide", "design": {"channel": "4H-SiC", "host": "Zr", "guest": "Hf", "share": 0.2, "nitrogen": 0}, "what": "one cell of amorphous Zr₀.₈Hf₀.₂O₂", "formula": "Hf7Zr28O70", "method": "Quenched from the melt with the learned potential PET-MAD, which also gave the vibrations, and relaxed with its cell in r²SCAN (our DFT code). The gap with vibrations is from one snapshot, so its difference from the gap at rest is noisy. A gap is at Γ. It passes over one filled level for every 20 anions, and up to as many empty ones that are spread over fewer than ten atoms. The optical permittivity is from r²SCAN in VASP.", "check_against_measurements": {"summary": "Barriers for holes were compared with 18 photoemission values from three groups, mostly of simple oxides on GaN. A change of insulator within one group's values was 0.63 eV off, against 1.03 eV for predicting no change, but among the metal oxides alone it was hardly better than predicting no change. Barriers for electrons failed the same check (1.6 eV off, no better than no change), and oxynitrides, the interface's own dipole and the other properties are unchecked.", "properties": {"barrier for holes": {"bar": "missed, with an error in a change of 0.63 eV, where 0.5 was allowed and predicting no change gives 1.03", "least_change_taken_as_resolved": "0.65 eV"}}, "failed": {"barrier for electrons": "an error in a change of 1.63 eV, against a bar of 0.50 and 1.60 for predicting no change"}}, "known_limit": "Against 12 measured cases on GaN and SiC, ten of this method's conduction edges were within about 0.8 eV, as often high as low. MgO's was about 3 eV too low, and that of an oxide of Al and Ti 1.5 eV too high. So a change in the barrier for electrons between insulators was no better than predicting none.", "caveats": ["By our own rule, a cell is partly crystallised if its cations' strongest Bragg peak is over half a perfect crystal's. Glassy ones have 0.15 to 0.4 of it, and some lie between.", "The hybrid's gaps of these glasses can miss those of real films by about 2 eV either way. Silica's is 9.9 eV against a measured 8.9 (Afanas'ev and Stesmans, 2000), and MgO's barriers on GaN are 2.3 eV for holes and 0.1 for electrons, against a measured 1.2 and 2.8 (Supardan and colleagues, 2019)."], "quench_ps": 14.1, "partly_crystallised": false, "density_g_cm3": 6.132, "optical_permittivity_zz": 4.495, "gap_ev": {"r2scan": 4.113, "hse06": 5.192, "dielectric_dependent_pbe0": 5.697, "dielectric_dependent_pbe0_with_vibrations": 5.321}, "cations": {"Hf": {"anions_around": 6.429, "median_bond_angstrom": 2.117}, "Zr": {"anions_around": 6.786, "median_bond_angstrom": 2.146}}, "largest_force_left_ev_angstrom": 0.096, "structure_from_learned_potential": {"lattice_angstrom": [[11.088, 0.0, 0.0], [0.0, 11.088, 0.0], [0.0, 0.0, 11.088]], "sites_fractional": [["O", 0.2147, 0.7391, 0.1677], ["O", 0.6947, 0.5481, 0.0502], ["O", 0.7958, 0.3985, 0.2431], ["O", 0.7025, 0.2014, 0.2774], ["O", 0.3037, 0.2664, 0.0997], ["O", 0.57, 0.9006, 0.4607], ["O", 0.4911, 0.4741, 0.9319], ["Zr", 0.6291, 0.9812, 0.6278], ["Zr", 0.9695, 0.4672, 0.2034], ["O", 0.0557, 0.6937, 0.435], ["Zr", 0.7186, 0.7935, 0.4014], ["O", 0.9438, 0.2035, 0.4337], ["O", 0.7241, 0.1163, 0.4898], ["Zr", 0.1105, 0.3208, 0.4088], ["Zr", 0.3002, 0.5761, 0.2603], ["O", 0.6391, 0.1372, 0.7421], ["Zr", 0.6688, 0.423, 0.9093], ["O", 0.428, 0.7999, 0.1145], ["O", 0.8946, 0.0721, 0.2349], ["O", 0.952, 0.4411, 0.4009], ["Zr", 0.8149, 0.2192, 0.1275], ["Zr", 0.327, 0.8839, 0.237], ["Zr", 0.7983, 0.2197, 0.7043], ["O", 0.7471, 0.0679, 0.0463], ["O", 0.9206, 0.3625, 0.0556], ["O", 0.4714, 0.0892, 0.6008], ["Zr", 0.1909, 0.3475, 0.6985], ["O", 0.4611, 0.5418, 0.5828], ["O", 0.1847, 0.799, 0.9279], ["O", 0.8097, 0.291, 0.8645], ["Hf", 0.3212, 0.1258, 0.4902], ["O", 0.5274, 0.8404, 0.6836], ["O", 0.6252, 0.605, 0.7654], ["O", 0.3654, 0.2989, 0.5739], ["Zr", 0.8877, 0.028, 0.4267], ["O", 0.0171, 0.9588, 0.5474], ["Hf", 0.4659, 0.231, 0.7262], ["O", 0.9299, 0.7587, 0.8535], ["O", 0.6852, 0.933, 0.2754], ["Hf", 0.4474, 0.3972, 0.4381], ["O", 0.0438, 0.1195, 0.0357], ["O", 0.21, 0.1674, 0.3404], ["O", 0.0168, 0.2654, 0.7393], ["Zr", 0.9997, 0.5672, 0.5531], ["Zr", 0.8141, 0.9254, 0.1475], ["Zr", 0.0485, 0.7466, 0.2555], ["Hf", 0.0986, 0.0924, 0.6826], ["O", 0.2941, 0.741, 0.6021], ["O", 0.2513, 0.1735, 0.7505], ["O", 0.657, 0.2895, 0.046], ["Zr", 0.1603, 0.8327, 0.5215], ["O", 0.3563, 0.3904, 0.7725], ["Zr", 0.6748, 0.5238, 0.6058], ["Zr", 0.1736, 0.1706, 0.1606], ["O", 0.9844, 0.8589, 0.0967], ["O", 0.0558, 0.9661, 0.8093], ["O", 0.2346, 0.9934, 0.583], ["O", 0.9101, 0.6395, 0.1668], ["O", 0.2292, 0.9916, 0.1131], ["O", 0.8302, 0.6107, 0.574], ["O", 0.6944, 0.6681, 0.2745], ["O", 0.3882, 0.9993, 0.3685], ["Zr", 0.5616, 0.1185, 0.0124], ["Hf", 0.0946, 0.9524, 0.9907], ["O", 0.8247, 0.5163, 0.8647], ["O", 0.3677, 0.7267, 0.3598], ["O", 0.6219, 0.6745, 0.503], ["O", 0.7989, 0.3636, 0.5911], ["O", 0.6369, 0.4268, 0.4324], ["O", 0.5963, 0.3727, 0.7275], ["Hf", 0.0967, 0.6654, 0.8248], ["Zr", 0.9747, 0.3959, 0.8798], ["O", 0.7938, 0.8942, 0.5427], ["O", 0.1144, 0.5618, 0.2573], ["O", 0.4532, 0.2252, 0.909], ["O", 0.3123, 0.5351, 0.0822], ["O", 0.2689, 0.5945, 0.8418], ["O", 0.1594, 0.879, 0.3408], ["Zr", 0.5668, 0.0741, 0.3371], ["O", 0.8913, 0.8503, 0.3227], ["O", 0.5002, 0.0692, 0.1685], ["Zr", 0.7891, 0.3084, 0.4128], ["O", 0.0476, 0.7429, 0.6571], ["Zr", 0.8517, 0.6533, 0.9884], ["O", 0.0442, 0.5105, 0.7346], ["O", 0.16, 0.3663, 0.8981], ["O", 0.0265, 0.5715, 0.9673], ["O", 0.4716, 0.2256, 0.387], ["O", 0.0661, 0.3105, 0.2265], ["Zr", 0.6476, 0.5137, 0.2229], ["Zr", 0.9097, 0.8799, 0.7065], ["Zr", 0.6055, 0.8184, 0.8702], ["Zr", 0.3221, 0.7049, 0.0024], ["O", 0.5364, 0.9694, 0.9177], ["Hf", 0.4424, 0.5588, 0.773], ["O", 0.4747, 0.4985, 0.2733], ["O", 0.4572, 0.7145, 0.8805], ["O", 0.1403, 0.4436, 0.5459], ["O", 0.7382, 0.8977, 0.7666], ["O", 0.8945, 0.0717, 0.6836], ["Zr", 0.3283, 0.3804, 0.9663], ["O", 0.1538, 0.2145, 0.5514], ["Zr", 0.4572, 0.7515, 0.5293], ["O", 0.7378, 0.8027, 0.0118], ["O", 0.2802, 0.4232, 0.3639]]}, "structure_after_r2scan": {"lattice_angstrom": [[10.922, 0.269, -0.07], [0.269, 10.874, -0.449], [-0.07, -0.449, 11.251]], "sites_fractional": [["O", 0.1905, 0.7452, 0.1818], ["O", 0.6921, 0.5586, 0.0608], ["O", 0.7993, 0.3581, 0.2414], ["O", 0.7399, 0.1294, 0.2349], ["O", 0.3531, 0.2821, 0.0771], ["O", 0.5749, 0.8921, 0.4562], ["O", 0.4866, 0.5192, 0.9167], ["Zr", 0.6551, 0.9924, 0.6145], ["Zr", 0.9744, 0.4524, 0.2208], ["O", 0.0428, 0.694, 0.4423], ["Zr", 0.7216, 0.7898, 0.3863], ["O", 0.9425, 0.1734, 0.4054], ["O", 0.7262, 0.075, 0.4538], ["Zr", 0.0968, 0.2852, 0.4116], ["Zr", 0.2987, 0.5823, 0.2683], ["O", 0.6459, 0.1508, 0.7309], ["Zr", 0.6509, 0.4301, 0.9194], ["O", 0.4079, 0.7918, 0.1655], ["O", 0.9229, 0.0736, 0.0784], ["O", 0.9613, 0.4366, 0.4012], ["Zr", 0.8041, 0.2265, 0.0859], ["Zr", 0.2862, 0.8899, 0.2727], ["Zr", 0.806, 0.2314, 0.7138], ["O", 0.6943, 0.0808, 0.0198], ["O", 0.9428, 0.3558, 0.0594], ["O", 0.4922, 0.1012, 0.5808], ["Zr", 0.1862, 0.347, 0.696], ["O", 0.4694, 0.5303, 0.5665], ["O", 0.1668, 0.8097, 0.9488], ["O", 0.8027, 0.2825, 0.8938], ["Hf", 0.3194, 0.1104, 0.5138], ["O", 0.5228, 0.8818, 0.6784], ["O", 0.587, 0.6543, 0.7295], ["O", 0.3713, 0.2941, 0.5514], ["Zr", 0.922, 0.0007, 0.4595], ["O", 0.0385, 0.9447, 0.5948], ["Hf", 0.4795, 0.2505, 0.7096], ["O", 0.9193, 0.7561, 0.8531], ["O", 0.6586, 0.8982, 0.2428], ["Hf", 0.454, 0.3967, 0.4294], ["O", 0.1596, 0.1282, 0.9977], ["O", 0.2406, 0.1706, 0.3536], ["O", 0.0133, 0.2464, 0.7543], ["Zr", 0.0024, 0.5593, 0.5527], ["Zr", 0.7856, 0.9497, 0.125], ["Zr", 0.0257, 0.7443, 0.2546], ["Hf", 0.1286, 0.0779, 0.713], ["O", 0.3189, 0.7136, 0.6453], ["O", 0.2872, 0.1763, 0.733], ["O", 0.631, 0.3271, 0.0727], ["Zr", 0.1749, 0.8033, 0.5375], ["O", 0.3542, 0.4119, 0.7509], ["Zr", 0.6759, 0.519, 0.598], ["Zr", 0.2367, 0.1793, 0.1578], ["O", 0.9477, 0.8374, 0.0953], ["O", 0.0307, 0.9814, 0.8258], ["O", 0.259, 0.966, 0.6022], ["O", 0.9097, 0.6224, 0.1663], ["O", 0.1906, 0.9914, 0.1597], ["O", 0.8376, 0.5925, 0.6085], ["O", 0.7313, 0.6299, 0.2966], ["O", 0.3928, 0.9955, 0.3812], ["Zr", 0.5162, 0.151, 0.0238], ["Hf", 0.0727, 0.9745, 0.0108], ["O", 0.8112, 0.5146, 0.8698], ["O", 0.3231, 0.7404, 0.4074], ["O", 0.6345, 0.6756, 0.5005], ["O", 0.7941, 0.329, 0.572], ["O", 0.6525, 0.4318, 0.4237], ["O", 0.6165, 0.3893, 0.7253], ["Hf", 0.0901, 0.665, 0.8379], ["Zr", 0.9769, 0.3987, 0.8932], ["O", 0.8136, 0.8607, 0.541], ["O", 0.1137, 0.5598, 0.2573], ["O", 0.4845, 0.2751, 0.8904], ["O", 0.3176, 0.5473, 0.0897], ["O", 0.2624, 0.5952, 0.8709], ["O", 0.122, 0.8972, 0.3774], ["Zr", 0.5619, 0.046, 0.3253], ["O", 0.88, 0.877, 0.3189], ["O", 0.451, 0.089, 0.1769], ["Zr", 0.753, 0.2593, 0.3946], ["O", 0.0642, 0.7267, 0.6672], ["Zr", 0.8409, 0.6652, 0.999], ["O", 0.0502, 0.4986, 0.736], ["O", 0.1683, 0.3674, 0.8904], ["O", 0.0186, 0.5741, 0.9661], ["O", 0.556, 0.2345, 0.3746], ["O", 0.0966, 0.2978, 0.2268], ["Zr", 0.6514, 0.4913, 0.221], ["Zr", 0.9079, 0.8709, 0.7174], ["Zr", 0.5801, 0.8525, 0.8551], ["Zr", 0.3191, 0.7214, 0.0202], ["O", 0.4881, 0.004, 0.916], ["Hf", 0.4174, 0.5946, 0.7562], ["O", 0.4817, 0.5152, 0.2835], ["O", 0.4328, 0.754, 0.8874], ["O", 0.1419, 0.4215, 0.5417], ["O", 0.7349, 0.91, 0.7664], ["O", 0.8559, 0.0643, 0.6461], ["Zr", 0.3363, 0.4102, 0.9504], ["O", 0.1375, 0.185, 0.5647], ["Zr", 0.4758, 0.7536, 0.5487], ["O", 0.7133, 0.8168, 0.9966], ["O", 0.2908, 0.4295, 0.3557]]}, "run_times": ["r²SCAN and HSE06 on the channel's crystal in our DFT code (8 atoms): 8 s on 16 vCPUs (Intel Xeon).", "melt, quench and vibrations of the glass with PET-MAD, 6 runs (105 atoms): 776 to 2,480 s each on 4 vCPUs (AMD EPYC, Intel Xeon).", "r²SCAN relaxation of the glass in our DFT code, 6 runs (105 atoms): 126 to 591 s each on 16 vCPUs (AMD EPYC, Intel Xeon).", "levels of the glass in our DFT code, once with HSE06 and twice with dielectric-dependent PBE0, 6 runs (105 atoms): 230 to 538 s each on 16 vCPUs (AMD EPYC, Intel Xeon).", "melt and quench of the insulator on the channel with PET-MAD, 10 runs (270 atoms): 775 to 1,828 s each on 16 vCPUs (AMD EPYC, Intel Xeon).", "r²SCAN relaxation of the stack in our DFT code, 10 runs (366 atoms): 192 to 492 s each on 16 vCPUs (AMD EPYC, Intel Xeon)."]}